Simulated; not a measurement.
{"formula": "ZnWN2", "space_group": "P6_3/mmc", "property": "phonon spectrum", "method": {"name": "harmonic phonons by finite displacements in r²SCAN", "program": "The DFT code for the forces and phonopy 4.13 for the interpolation, with our own scripts for the force constants and sums", "known_error": "In our tests of r²SCAN on insulators without moments, the highest optical frequency at Γ, without any longitudinal shift, was typically 1.3% from the measured one (91 crystals) and the entropy at 298 K 1.2% (62), with nine in ten within about 6 and 4%, but one soft polar mode was 30% too low."}, "notes": ["The force constants are from frozen waves at 8 distinct wavevectors, on a superlattice that is at least 11 Å across.", "The LO–TO splitting is from Born charges and ε∞ found by perturbation theory with r²SCAN.", "The sums over the modes are given whether or not the crystal survives to each temperature, and leave out anharmonicity and thermal expansion.", "An instability between the calculated wavevectors could be missed, as could a weak one to a uniform strain.", "The Debye temperature is that of a Debye spectrum with the same mean frequency, and can lie far from the usual one, which rests on the sound waves.", "The dispersion's lines are in the reciprocal axes of the conventional cell, and run from Γ up to the wave that doubles the primitive cell. A point with * is interpolated, which is least sure for the lowest branches, and can make a real mode imaginary. At ζ = 0 the longitudinal modes have their shift for that direction.", "The values leave out spin–orbit coupling."], "caution": "The crystal's structure or ground state is in some doubt; see the notes after the results.", "values": {"has_imaginary_modes": false, "highest_frequency_cm-1": 745, "optical_frequencies_at_gamma_cm-1": [53, 53, 76, 76, 88, 88, 151, 227, 248, 486, 486, 489, 489, 498, 498, 509, 509, 638, 733, 733, 745], "frequencies_at_zone_boundary_cm-1": {"A": [34, 34, 34, 34, 84, 84, 84, 84, 98, 98, 271, 271, 487, 487, 487, 487, 505, 505, 505, 505, 724, 724, 741, 741], "M": [112, 112, 148, 154, 174, 188, 194, 200, 207, 229, 269, 282, 481, 502, 503, 515, 536, 569, 572, 582, 607, 622, 640, 658], "L": [112, 112, 152, 152, 184, 184, 191, 191, 220, 220, 277, 277, 489, 489, 524, 524, 528, 528, 591, 591, 611, 611, 650, 650]}, "dispersion_cm-1": {"(ζ, 0, 0)": {"ζ = 0": [0, 0, 0, 53, 53, 76, 76, 88, 128, 151, 227, 248, 486, 486, 489, 489, 498, 498, 509, 569, 638, 733, 733, 745], "ζ = 1/8*": [47, 61, 82, 89, 101, 110, 111, 125, 147, 148, 219, 222, 486, 490, 498, 499, 503, 510, 528, 571, 622, 689, 713, 731], "ζ = 1/4": [93, 95, 107, 132, 136, 147, 165, 172, 183, 204, 206, 224, 492, 492, 504, 513, 516, 528, 567, 575, 591, 633, 676, 705], "ζ = 3/8*": [107, 107, 148, 154, 161, 174, 182, 195, 197, 217, 254, 266, 484, 500, 507, 515, 530, 558, 570, 577, 598, 625, 638, 679], "ζ = 1/2": [112, 112, 148, 154, 174, 188, 194, 200, 207, 229, 269, 282, 481, 502, 503, 515, 536, 569, 572, 582, 607, 622, 640, 658]}, "(ζ, ζ, 0)": {"ζ = 0": [0, 0, 0, 53, 53, 76, 76, 88, 128, 151, 227, 248, 486, 486, 489, 489, 498, 498, 509, 569, 638, 733, 733, 745], "ζ = 1/6*": [107, 109, 124, 135, 157, 167, 170, 179, 192, 198, 221, 232, 499, 502, 508, 511, 525, 535, 572, 573, 583, 617, 664, 694], "ζ = 1/4": [141, 141, 150, 154, 161, 188, 195, 212, 220, 225, 259, 260, 499, 504, 520, 526, 542, 557, 580, 581, 583, 595, 632, 653], "ζ = 1/3*": [148, 148, 168, 168, 173, 173, 203, 203, 249, 249, 260, 260, 497, 497, 536, 536, 554, 554, 560, 592, 604, 605, 605, 629], "ζ = 1/2": [112, 112, 148, 154, 174, 188, 194, 200, 207, 229, 269, 282, 481, 502, 503, 515, 536, 569, 572, 582, 607, 622, 640, 658]}, "(0, 0, ζ)": {"ζ = 0": [0, 0, 0, 53, 53, 76, 76, 88, 88, 151, 248, 286, 486, 486, 489, 489, 498, 498, 509, 509, 720, 733, 733, 745], "ζ = 1/8*": [9, 9, 26, 52, 52, 77, 77, 87, 87, 147, 250, 285, 486, 486, 489, 489, 499, 499, 509, 509, 720, 730, 735, 745], "ζ = 1/4*": [18, 18, 47, 47, 51, 79, 79, 87, 87, 135, 256, 282, 486, 486, 488, 488, 500, 500, 508, 508, 721, 728, 737, 744], "ζ = 3/8*": [27, 27, 42, 42, 75, 81, 81, 85, 85, 118, 264, 277, 486, 486, 487, 487, 502, 502, 506, 506, 722, 726, 739, 743], "ζ = 1/2": [34, 34, 34, 34, 84, 84, 84, 84, 98, 98, 271, 271, 487, 487, 487, 487, 505, 505, 505, 505, 724, 724, 741, 741]}}, "density_of_states": {"bin_width_cm-1": 40, "percent_of_modes": [0, 1, 8, 13, 13, 10, 6, 0, 0, 0, 0, 0, 17, 9, 11, 6, 4, 2, 1]}, "mean_frequency_cm-1": 369, "mean_frequency_by_element_cm-1": {"Zn": 156, "W": 214, "N": 553}, "debye_temperature_of_the_mean_frequency_K": 708, "widest_gap_cm-1": 195, "branch_groups": [{"branches": 12, "range_cm-1": [0, 286], "kinetic_energy_percent": {"Zn": 50, "W": 47}}, {"branches": 12, "range_cm-1": [481, 745], "kinetic_energy_percent": {"N": 97}}], "zero_point_energy_meV_per_atom": 68.6, "vibrational_free_energy_meV_per_atom": {"50 K": 69, "100 K": 67, "200 K": 58, "298 K": 42, "600 K": -43, "1000 K": -210}, "vibrational_entropy_J_per_K_mol_atoms": {"50 K": 1.0, "100 K": 4.7, "200 K": 12.4, "298 K": 19.1, "600 K": 33.9, "1000 K": 46.0}, "isochoric_heat_capacity_J_per_K_mol_atoms": {"50 K": 2.8, "100 K": 8.0, "200 K": 14.6, "298 K": 18.7, "600 K": 23.0, "1000 K": 24.2}, "isochoric_specific_heat_at_298_K_J_per_g_K": 0.27, "mean_on_site_force_constant_N_per_m": {"Zn": 103, "W": 606, "N": 260}, "rms_displacement_along_one_axis_at_298_K_Å": {"Zn": 0.079, "W": 0.041, "N": 0.06}, "rms_displacement_along_one_axis_at_0_K_Å": {"Zn": 0.043, "W": 0.023, "N": 0.049}, "rms_displacement_by_axis_at_298_K_Å": {"Zn": {"c": 0.07, "perpendicular to c": 0.083}, "W": {"c": 0.045, "perpendicular to c": 0.04}, "N": {"c": 0.059, "perpendicular to c": 0.061}}}, "structure": {"cell": {"a": 2.904, "c": 10.768}, "sites": [["Zn", "2a", 0, 0, 0], ["W", "2c", "1/3", "2/3", 0.25], ["N", "4f", "1/3", "2/3", 0.6294]], "relaxed_in": "r²SCAN", "starting_structure": "a calculated one from the Open Quantum Materials Database"}, "ground_state": {"method": "r²SCAN", "program": "dft", "energy_above_hull_meV_per_atom": 35, "magnetic_order": "none"}, "notes_on_the_results": {"notes": ["The optical frequencies at Γ are without the shift of the longitudinal modes, which takes none above the highest.", "The zone's boundary is listed only where a wave doubles the cell. The softest mode there has 70% of its kinetic energy on W, 20% on Zn and 11% on N, and moves the atoms mostly perpendicular to c.", "The remaining notes are on the crystal's structure and ground state.", "Another structure of this formula, one built by analogy with a form of ZnMoN₂, in space group P6_3mc, lies 24 meV per atom below the crystal.", "In r²SCAN, a gap as narrow as this crystal's is often half the real one, or less."]}, "run_times": {"this_property": ["r²SCAN single point (8 atoms, 768 k-points): 10 s on 4 vCPUs (AMD EPYC).", "r²SCAN single point, 32 runs: from 12 s (8 atoms, 768 k-points) to 1.9 min (32 atoms, 192 k-points) on 16 vCPUs (AMD EPYC), summing to 25 min.", "r²SCAN DFPT permittivity and Born charges with their ground state (8 atoms, 243 k-points, further k-points of its own for the field's response): 18 s on 4 vCPUs (AMD EPYC).", "phonopy, phonon spectrum and thermal properties from given force constants (8 atoms): 4 s on 4 vCPUs (AMD EPYC).", "phonopy, phonon density of states from given force constants (8 atoms): 3 s on 4 vCPUs (AMD EPYC).", "phonopy, phonon dispersion from given force constants (8 atoms): 3 s on 4 vCPUs (AMD EPYC).", "Together these used 6.6 vCPU-hours."]}}